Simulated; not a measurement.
{"series": "Ta in conducting nitrides, on a metal's site", "what_changes": "the host", "about": "These values are gathered from the members' own records, and the series may have further members that aren't given here. A pair of members is compared in the methods that have both. The methods disagree on it if two put it in opposite orders, each by more than any stated margin, and it's otherwise too close to tell if one is within that margin. Signs are counted likewise. A percentage is null where the mean size is within the margin. Agreement between methods doesn't show that they're right.", "quantities": [{"quantity": "the solution energy from the guest's element, with the replaced atom going to its own pure element, in eV", "methods_and_checks": ["Calculated in the DFT code at 0 K, at r²SCAN's structures, which began from a learned potential's search. The other methods are single points. These solution energies haven't been checked against measurements."], "members": [{"member": "TiN (Ti site)", "r²SCAN": 1.7, "PBEsol": 1.51, "RPBE": 1.47, "optB86b-vdW": 1.55}, {"member": "Ti₂AlN (Al site)", "r²SCAN": 1.2, "PBEsol": 1.36, "RPBE": 1.27, "optB86b-vdW": 1.34}, {"member": "Ti₂AlN (Ti site)", "r²SCAN": 0.94, "PBEsol": 0.9, "RPBE": 0.86, "optB86b-vdW": 0.91}, {"member": "Ti₂N (Ti site)", "r²SCAN": 0.7, "PBEsol": 0.66, "RPBE": 0.64, "optB86b-vdW": 0.67}, {"member": "ordered TiAlN₂ (Al site)", "r²SCAN": 0.0, "PBEsol": -0.34, "RPBE": -0.19, "optB86b-vdW": -0.19}, {"member": "ordered TiAlN₂ (Ti site)", "r²SCAN": 1.85, "PBEsol": 1.62, "RPBE": 1.59, "optB86b-vdW": 1.69}, {"member": "ordered Ti₂CN (Ti site)", "r²SCAN": 0.92, "PBEsol": 0.81, "RPBE": 0.75, "optB86b-vdW": 0.85}, {"member": "V₂N (V site)", "r²SCAN": 0.48, "PBEsol": 0.48, "RPBE": 0.43, "optB86b-vdW": 0.46}, {"member": "hexagonal VN (V site)", "r²SCAN": 0.49, "PBEsol": 0.58, "RPBE": 0.44, "optB86b-vdW": 0.51}, {"member": "ZrN (Zr site)", "r²SCAN": 1.93, "PBEsol": 1.69, "RPBE": 1.74, "optB86b-vdW": 1.76}, {"member": "Nb₂N (Nb site)", "r²SCAN": 0.01, "PBEsol": 0.0, "RPBE": 0.02, "optB86b-vdW": 0.01}, {"member": "Nb₄N₃ (Nb site)", "r²SCAN": 0.06, "PBEsol": 0.08, "RPBE": 0.09, "optB86b-vdW": 0.08}, {"member": "hexagonal NbN (Nb site)", "r²SCAN": -0.02, "PBEsol": -0.02, "RPBE": 0.0, "optB86b-vdW": -0.02}, {"member": "orthorhombic MoN (Mo site)", "note": "Its own record lists a doubt.", "r²SCAN": -1.17, "PBEsol": -1.07, "RPBE": -1.07, "optB86b-vdW": -1.09}, {"member": "tetragonal Mo₂N (Mo site)", "note": "Its own record lists a doubt.", "r²SCAN": -1.19, "PBEsol": -1.05, "RPBE": -1.04, "optB86b-vdW": -1.07}, {"member": "HfN (Hf site)", "r²SCAN": 1.73, "PBEsol": 1.6, "RPBE": 1.57, "optB86b-vdW": 1.62}, {"member": "NbO-type WN (W site)", "r²SCAN": -1.09, "PBEsol": -0.95, "RPBE": -0.98, "optB86b-vdW": -0.98}, {"member": "tetragonal W₂N (W site)", "note": "Its own record lists a doubt.", "r²SCAN": -1.52, "PBEsol": -1.43, "RPBE": -1.42, "optB86b-vdW": -1.42}], "agreement": {"margin": 0.05, "all methods": {"on_each_member's_sign": {"agree": 15, "disagree": 0, "too_close_to_tell": 3}, "on_each_pair's_order": {"agree": 144, "disagree": 0, "too_close_to_tell": 9}}, "PBEsol against r²SCAN": {"on_each_member's_sign": {"agree": 15, "disagree": 0, "too_close_to_tell": 3}, "on_each_pair's_order": {"agree": 144, "disagree": 0, "too_close_to_tell": 9}, "mean_difference": -0.0328, "mean_absolute_difference_as_percent_of_the_mean_size": 12.2, "mean_absolute_difference_in_changes_between_members_as_percent_of_their_mean_size": 13.2}, "RPBE against r²SCAN": {"on_each_member's_sign": {"agree": 15, "disagree": 0, "too_close_to_tell": 3}, "on_each_pair's_order": {"agree": 144, "disagree": 0, "too_close_to_tell": 9}, "mean_difference": -0.0472, "mean_absolute_difference_as_percent_of_the_mean_size": 11.9, "mean_absolute_difference_in_changes_between_members_as_percent_of_their_mean_size": 11.8}, "optB86b-vdW against r²SCAN": {"on_each_member's_sign": {"agree": 15, "disagree": 0, "too_close_to_tell": 3}, "on_each_pair's_order": {"agree": 145, "disagree": 0, "too_close_to_tell": 8}, "mean_difference": -0.0189, "mean_absolute_difference_as_percent_of_the_mean_size": 8.9, "mean_absolute_difference_in_changes_between_members_as_percent_of_their_mean_size": 9.6}}}, {"quantity": "the migration barrier of the guest and a vacancy as a pair, along the easiest direction, in eV"}, {"quantity": "the activation energy at a fixed concentration of vacancies, in eV"}, {"quantity": "the binding energy of the lowest pair of the guest and a vacancy, positive where they attract, in eV"}]}